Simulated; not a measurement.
{"formula": "SrLa2Fe2O7", "space_group": "I4mm", "property": "surface energy and band edges", "of": {"face": "(1 0 7)", "terminations": ["O, with O at 0.35 Å and SrO at 0.82 Å beneath it as cut", "La, with FeO at 0.23 Å beneath it as cut"]}, "method": {"name": "r²SCAN+U (U = 2.5 eV on Fe) on a slab", "program": "dft"}, "notes": ["The slab's two sides differ, so its energy and stress are their means, and any pair of numbers is in the order of the terminations.", "With a U, the d or f electrons at a face may have several states, and no other was sought.", "The slab is bare and stoichiometric. A learned potential (PET-OMat) chose its cut.", "The remaining notes are on the crystal's structure and ground state.", "In our tests on oxides, the gap in r²SCAN with a U missed measured ones by 0.5 eV on average, and was about as often too wide as too narrow.", "r²SCAN+U can choose the wrong magnetic order, or give one to a crystal that really has none."], "caution": "Some of these results are doubtful; see the notes after them.", "structure": {"cell": {"a": 3.905, "c": 20.406}, "sites": [["Sr", "2a", 0, 0, 0], ["La", "2a", 0, 0, 0.177], ["La", "2a", 0, 0, 0.3654], ["Fe", "2a", 0, 0, 0.5821], ["Fe", "2a", 0, 0, 0.7787], ["O", "2a", 0, 0, 0.4805], ["O", "2a", 0, 0, 0.683], ["O", "2a", 0, 0, 0.882], ["O", "4b", 0, 0.5, 0.0903], ["O", "4b", 0, 0.5, 0.2815]], "relaxed_in": "r²SCAN+U (U = 2.5 eV on Fe)", "starting_structure": "a calculated one from the Materials Project", "slab": {"atoms": 192, "thickness_A": 18.7, "surface_cell": {"a": 7.81, "b": 17.17, "gamma": 83.5}}}, "values": {"mean_surface_energy_J_per_m2": null, "ionisation_energy_eV": null, "electron_affinity_eV": null}, "ground_state": {"method": "r²SCAN+U", "program": "dft", "energy_above_hull_meV_per_atom": 31, "magnetic_order": "antiferromagnetic"}, "notes_on_the_results": {"notes": ["As cut, the slab has an electric field inside, from a polar cut or from charge that passes between its sides, and it wasn't relaxed. Another termination of this face needn't have one. Such a field tilts a slab's levels, and makes its energy depend on its thickness. So its figures are unreliable, and none is given as a value.", "The cut breaks 15.0 La–O (2.35 to 2.89 Å), 9.0 Sr–O (2.41 to 2.79 Å) and 7.5 Fe–O (1.95 to 2.11 Å) bonds per nm², for the two new faces together."], "on_the_method": {"known_error": "None applies, since it gives no value."}}, "run_times": {"this_property": ["The learned potential PET-OMat, first guess at the structure, which DFT may not use (24 atoms): 8 s on 4 vCPUs (Intel Xeon).", "The learned potential PET-OMat, screening and relaxations of candidate slabs, 10 runs: from 8 s (at most 96 atoms) to 9.6 min (at most 96 atoms, 9 faces) on 16 vCPUs, summing to 36 min.", "r²SCAN+U single point, 11 runs (spin-polarised, cell with vacuum): from 8.6 min (216 atoms, 8 k-points) to 2.2 h (192 atoms, 28 k-points) on 32 vCPUs (Intel Xeon), summing to 8.9 h.", "r²SCAN+U single point, 3 runs (24 atoms, spin-polarised): from 78 s (40 k-points) to 1.7 min (42 k-points) on 4 vCPUs (Intel Xeon), summing to 4.5 min.", "r²SCAN+U single point, 22 runs (spin-polarised): from 28 s (24 atoms, 66 k-points) to 28 min (192 atoms, 6 k-points, cell with vacuum) on 16 vCPUs (Intel Xeon), summing to 3.5 h.", "r²SCAN+U relaxation in a fixed cell, 5 runs (spin-polarised, cell with vacuum): from 5.7 min (72 atoms, 6 k-points, 8 steps) to 43 min (216 atoms, 3 k-points, 8 steps) on 16 vCPUs (Intel Xeon), summing to 96 min.", "r²SCAN+U relaxation in a fixed cell (216 atoms, 6 k-points, spin-polarised, cell with vacuum, 9 steps): 23 min on 32 vCPUs (Intel Xeon).", "r²SCAN+U single point with band energies, 2 runs (216 atoms, 8 k-points, bands at 11 k-points, spin-polarised, cell with vacuum): 25 to 33 min each on 32 vCPUs (Intel Xeon).", "r²SCAN+U single point with band energies (24 atoms, 20 k-points, bands at 1 k-point, spin-polarised): 40 s on 4 vCPUs (Intel Xeon).", "r²SCAN+U single point with band energies (120 atoms, 12 k-points, bands at 22 k-points, spin-polarised, cell with vacuum): 15 min on 16 vCPUs (Intel Xeon).", "HSE06 single point with band energies (24 atoms, 20 k-points, bands at 7 k-points, spin-polarised): 2.5 min on 16 vCPUs (Intel Xeon).", "HSE06 single point, 2 runs (144 atoms, 3 k-points, spin-polarised, cell with vacuum): 16 to 19 min each on 32 vCPUs (Intel Xeon).", "HSE06 single point (72 atoms, 6 k-points, spin-polarised, cell with vacuum): 18 min on 16 vCPUs (Intel Xeon).", "r²SCAN+U single point, out of memory (264 atoms, 20 k-points, spin-polarised, cell with vacuum): 16 s on 32 vCPUs (Intel Xeon).", "Together these used 449 vCPU-hours.", "These runs were for 9 cuts of its faces together."]}}